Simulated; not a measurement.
{"formula": "BaTb2S4", "space_group": "Pnma", "property": "relaxed structure and formation energy", "method": {"name": "r²SCAN+rVV10", "program": "our DFT code", "known_error": "On compounds with a large volume per atom in our tests, it missed measured formation enthalpies by 0.06 eV per atom and volumes by 1.7% on average. Its competing phases and elements may have used any of our builds. Put on one zero, their energies agreed within 0.13 meV per atom in nine of ten, but about one magnetic run in fifty ended in another state."}, "notes": ["A learned potential took the relaxation's first steps, and DFT finished it. No distortion of lower symmetry was looked for, except any that an order of spins or orbitals brings, so the crystal may be unstable against one.", "The hull is built from a list of measured and predicted phases of these elements, in the same method. Most of those were relaxed by a learned potential and then loosely by DFT, which in a few left the potential's cell as it was.", "A label such as Tb1 counts that element's sites, in the structure's order.", "Tb is calculated as trivalent, with its 4f electrons held in the core, so their moment and levels are left out. Its PAW file is pslibrary's, regenerated with an added f projector that was set by agreement with VASP.", "Holding 4f in the core leaves false steps in formation energy from one lanthanide to the next. The energy above the hull mostly cancels these steps. A frozen 4f shell overstates the lanthanides' contraction. In our r²SCAN tests against measured cells, insulators' volumes were typically 2% too large with Pr or Nd and 1 to 2% too small with Dy to Tm, against 0.5% too large with Y, La or Lu.", "The gap in r²SCAN+rVV10 is usually too narrow, but the 4f levels that are left out, above all Pr's and Tb's, can really lie inside a wide gap, and make the real one narrower still."], "values": {"formation_energy_eV_per_atom": -2.508, "energy_above_hull_meV_per_atom": 0, "band_gap_eV": 2.03, "gap_is_direct": true, "least_direct_gap_eV": 2.03, "density_g_per_cm3": 5.4, "volume_Å3_per_atom": 25.64, "magnetic_order_without_4f_moments": "none", "dimensions_of_bonding": 3, "is_polar": false, "nearest_neighbours_Å": {"Tb–S": 2.71, "Ba–S": 3.19}, "neighbours": {"Ba": "8 S at 3.19 to 3.38 Å", "Tb1 and Tb2": "6 S at 2.71 to 2.78 Å [TbS₆ octahedron, angles 83 to 106°]", "S1, S2 and S3": "3 Tb at 2.71 to 2.78 Å and 2 Ba at 3.19 to 3.25 Å", "S4": "3 Tb (2 at 2.72 and 1 at 2.77 Å) and 2 Ba at 3.33 and 3.38 Å"}, "shortest_distances_of_other_pairs_Å": {"Ba–Tb": 3.96}, "lowest_mixture_of_other_formulas": [{"formula": "Tb2S3", "space_group": "Pnma", "share_of_atoms": 0.714, "formation_energy_eV_per_atom": -2.447, "structure_is_from": "the Materials Project"}, {"formula": "BaS", "space_group": "Fm-3m", "share_of_atoms": 0.286, "formation_energy_eV_per_atom": -2.448, "structure_is_from": "the Materials Project"}], "energy_above_that_mixture_meV_per_atom": -61}, "measured": ["Measured: density 5.32 g/cm³ (CaFe2O4 type, X-ray density)."], "structure": {"cell": {"a": 12.22, "b": 4.044, "c": 14.525}, "sites": [["Ba", "4c", 0.2432, 0.25, 0.1614], ["Tb", "4c", 0.0697, 0.25, 0.392], ["Tb", "4c", 0.0781, 0.25, 0.8979], ["S", "4c", 0.0808, 0.25, 0.5781], ["S", "4c", 0.2916, 0.25, 0.8345], ["S", "4c", 0.3737, 0.25, 0.5229], ["S", "4c", 0.4791, 0.25, 0.2827]], "relaxed_in": "r²SCAN+rVV10", "before_relaxation": {"source": "a calculated one from the Materials Project", "space_group": "Pnma", "cell": {"a": 12.314, "b": 4.065, "c": 14.593}, "sites": [["Ba", "4c", 0.2426, 0.25, 0.1615], ["Tb", "4c", 0.068, 0.25, 0.3914], ["Tb", "4c", 0.0787, 0.25, 0.898], ["S", "4c", 0.0804, 0.25, 0.5771], ["S", "4c", 0.2927, 0.25, 0.8357], ["S", "4c", 0.3757, 0.25, 0.523], ["S", "4c", 0.4775, 0.25, 0.283]]}}, "notes_on_the_results": {"notes": ["Through its 8 S, Ba shares faces with 2 Ba and 2 Tb, edges with 5 Tb, and corners with 2 Ba and 8 Tb. Through its 6 S, Tb1 shares faces with 2 Ba, edges with 4 Tb, and corners with 6 Ba and 4 Tb (Tb–S–Tb 118 to 132°). Through its 6 S, Tb2 shares edges with 5 Ba and 4 Tb, and corners with 2 Ba and 4 Tb (Tb–S–Tb 118 to 132°).", "The formation energy is relative to bcc Ba, hcp Tb (taken without spin, though weak 5d moments would lower that metal by about 20 meV per atom in r²SCAN with 4f frozen) and orthorhombic S₈.", "Learned potentials relaxed some other structures of this formula and put them higher, and DFT didn't calculate them. The nearest is in space group I4_1/amd, and is estimated to lie about 115 meV per atom higher.", "The relaxed crystal is itself among the listed phases, one from the Materials Project, and the Materials Project or the COD lists a sample in its space group.", "No moments survive from a start with parallel spins.", "The band gap is direct, at Γ."]}, "run_times": {"relaxation_and_ground_state": ["The learned potential PET-OMat, first guess at the structure, which DFT may not use (28 atoms): 10 s on 4 vCPUs (AMD EPYC).", "Our DFT code, r²SCAN+rVV10 single point, 2 runs (28 atoms): 12 s (12 k-points, spin-polarised) and 15 s (81 k-points) on 16 vCPUs (AMD EPYC).", "Our DFT code, r²SCAN+rVV10 relaxation (28 atoms, 12 k-points, 5 steps): 16 s on 16 vCPUs (AMD EPYC).", "Our DFT code, r²SCAN+rVV10 single point with band energies, 2 runs (28 atoms, 12 k-points): 11 s (bands at 4 k-points) and 23 s (bands at 45 k-points) on 16 vCPUs (AMD EPYC).", "Together these used 21 vCPU-minutes."]}}